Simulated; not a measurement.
{"formula": "LiLuMnO3", "space_group": "Cmcm", "property": "refractive index and optical absorption", "method": {"name": "r²SCAN+U by independent particles, moved to HSE06's gap, without excitons, local fields, phonons or spin–orbit coupling", "program": "dft", "known_error": "We have no test on magnets, and in our tests on 54 other crystals with direct gaps over 1.2 eV, it missed the refractive index measured below the gap by 3% on average."}, "notes": ["In a magnet one shift for all transitions is crude, and those within an ion's own shell, which colour many such crystals, are missing.", "r²SCAN puts lutetium's filled 4f level too high, so it may form the valence top here or mix into it, where a real crystal's doesn't.", "The onsets share the error of HSE06's gap. In our tests on 44 magnetic insulators of 3d metals, HSE06 missed the measured gap, mostly an edge of absorption, by 0.7 eV on average, and was usually too wide.", "The remaining notes are on the crystal's structure and ground state.", "In our tests on oxides of divalent Mn or Ni, the gap in r²SCAN with a U was mostly too narrow, by up to 1.8 eV.", "r²SCAN+U can choose the wrong magnetic order, or give one to a crystal that really has none."], "structure": {"cell": {"a": 3.592, "b": 10.316, "c": 9.357}, "sites": [["Li", "4c", 0, 0.2785, 0.25], ["Lu", "4a", 0, 0, 0], ["Mn", "4c", 0, 0.5278, 0.25], ["O", "4c", 0, 0.0972, 0.25], ["O", "8f", 0, 0.3969, 0.0892]], "relaxed_in": "r²SCAN+U (U = 1.7 eV on Mn)", "starting_structure": "a calculated one from the Open Quantum Materials Database"}, "values": {"refractive_index_at_long_wavelengths": 1.88, "electronic_permittivity": 3.53, "refractive_index_at_589_nm": 1.93, "refractive_index_at_589_nm_by_polarisation": {"along a": 2.0, "along b": 1.8, "along c": 1.99}, "birefringence_at_long_wavelengths": 0.194, "birefringence_at_589_nm": 0.207, "abbe_number": 19, "onset_of_direct_absorption_at_1_per_μm_eV": 3.04, "onset_above_band_gap_eV": 0.15, "onset_of_direct_absorption_at_10_per_μm_eV": 4.43, "direct_absorption_at_589_nm_per_μm": 0, "efficiency_of_an_ideal_solar_cell_0.5_μm_thick_by_direct_absorption_percent": 3.7}, "ground_state": {"method": "r²SCAN+U", "program": "dft", "energy_above_hull_meV_per_atom": 336, "magnetic_order": "antiferromagnetic"}, "notes_on_the_results": {"notes": ["Every transition is moved up by 0.86 eV, which makes the least direct gap 2.98 eV, as in HSE06. The band gap in HSE06 is 2.89 eV, and without phonons nothing is absorbed between the two.", "The transition across r²SCAN+U's least direct gap is weak: its Kane energy 2|p|²/m is 0.55 eV, as a mean over polarisations (0.01 along a, 0.61 along b and 1.0 along c). That is summed over the 2 transitions within about 0.03 eV of the lowest. No transition at that point up to 3.0 eV higher has a mean Kane energy of 1 eV.", "Some polarisation reaches 1 per μm at 3.01 eV, and at 3.55 eV all of them do, a spread of 0.54 eV. By axis, it is first reached at 3.55 eV along a, 3.02 eV along b and 3.01 eV along c.", "Up to 10 eV, the mean ε₂, smoothed by 0.1 eV, has peaks of 2.3 at 5.3 eV, 3.2 at 5.9 eV, 3.3 at 7.0 eV and 3.2 at 8.4 eV.", "Sunlight (AM1.5G) offers 2.5 mA/cm² above the band gap of 2.89 eV, of which a film 500 nm thick on a mirror, with no reflection at its front, absorbs 1.6 by direct transitions. With only the radiative loss of a perfect absorber with that gap, a film's efficiency would be 3.7%."]}, "run_times": {"this_property": ["HSE06 single point with band energies (24 atoms, 24 k-points, bands at 5 k-points, spin-polarised): 46 s on 16 vCPUs (AMD EPYC).", "r²SCAN+U single point with independent-particle optics (24 atoms, 108 k-points, 236 bands, k·p interpolation between the k-points, spin-polarised): 82 s on 16 vCPUs (AMD EPYC).", "r²SCAN+U single point with independent-particle optics (24 atoms, 108 k-points, 1 k-point for the optics, 75 empty bands, spin-polarised): 36 s on 16 vCPUs (AMD EPYC).", "Together these used 44 vCPU-minutes."]}}